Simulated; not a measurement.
{"formula": "Pb2InI5", "space_group": "I4/mcm", "property": "orbital make-up of the electronic states", "method": {"name": "r²SCAN+rVV10, with Löwdin's projections of the states", "program": "our DFT code", "known_error": "In our tests on 61 crystals, our DFT code and VASP agreed within 0.05 eV on a centre and 1 point on a share nine times in ten, but another choice of orbitals often changes a share by 10 to 60% of itself, and typically moves a centre by 0.1 eV, or by 0.3 for an early metal's d and 0.7 for a metal's p."}, "notes": ["Our DFT code projects the states on free atoms' orbitals, made orthogonal by Löwdin's method, and our own script averages over energy, so counts and shares are approximate.", "A shell's centre is the mean energy of the middle 80% of its filled states, over all its element's atoms, and its marks are the means around their 10% and 90% points. Its count includes its share of the bonds, so a formally empty shell has one too.", "Energies are from the valence-band top, and states are counted down to −17 eV. A shell may have gaps between its marks, so its centre is a mean and needn't be a level. Weight in a distant band can pull a mark far out, and the centre too.", "The shares of the highest filled and the lowest empty state are means over any states that are degenerate with them. Those within 0.3 eV can differ, since a flatter band nearby can outweigh that state.", "The rest of the states lies in shells that aren't named, such as most elements' outer s, or in no orbital, as between the atoms.", "These states are calculated without spin–orbit coupling, which would split I 5p, In 5p and Pb 6p.", "The remaining notes are on the crystal's structure and ground state.", "Without spin–orbit coupling, the gap in r²SCAN+rVV10 of a halide of Tl or Pb is typically about 10% too narrow.", "With spin–orbit coupling a gap in r²SCAN+rVV10 is usually too narrow, so it needn't be nearer the real one than the gap without."], "structure": {"cell": {"a": 8.856, "c": 15.089}, "sites": [["Pb", "8h", 0.1605, 0.6605, 0], ["In", "4a", 0, 0, 0.25], ["I", "4c", 0, 0, 0], ["I", "16l", 0.1565, 0.6565, 0.3575]], "relaxed_in": "r²SCAN+rVV10", "starting_structure": "a calculated one from the Materials Project"}, "values": {"filled_shells": {"Pb 6s": {"electrons_per_atom": 2.0, "centre_eV": -7.19, "lower_mark_eV": -8.6, "upper_mark_eV": -2.4}, "Pb 6p": {"electrons_per_atom": 1.6, "centre_eV": null, "lower_mark_eV": null, "upper_mark_eV": -1.1}, "In 5s": {"electrons_per_atom": 2.0, "centre_eV": -2.48, "lower_mark_eV": -4.0, "upper_mark_eV": -0.3}, "In 5p": {"electrons_per_atom": 0.9, "centre_eV": null, "lower_mark_eV": null, "upper_mark_eV": -0.9}, "I 5p": {"electrons_per_atom": 5.3, "centre_eV": -1.55, "lower_mark_eV": -3.3, "upper_mark_eV": -0.4}}, "shares_within_0.3_eV_of_the_valence_band_top_percent": {"I 5p": 76, "In 5s": 18, "Pb 6s": 4, "Pb 6p": 2, "the rest": 1}, "shares_within_0.3_eV_of_the_conduction_band_bottom_percent": {"Pb 6p": 86, "I 5p": 8, "In 5p": 2, "the rest": 4}, "shares_of_the_highest_filled_state_percent": {"I 5p": 71, "In 5s": 28, "the rest": 1}, "shares_of_the_lowest_empty_state_percent": {"Pb 6p": 92, "I 5p": 5, "the rest": 4}}, "ground_state": {"method": "r²SCAN+rVV10", "program": "our DFT code", "energy_above_hull_meV_per_atom": 16, "magnetic_order": "none"}, "notes_on_the_results": {"notes": ["Part of Pb 6p lies far down, among the s bands, which pull its lower mark down to −11.4 eV, and can pull its centre too, which comes out at −3.34 eV, so neither is given as a value.", "Part of In 5p lies far down, among the s bands, which pull its lower mark down to −12.0 eV, and can pull its centre too, which comes out at −3.47 eV, so neither is given as a value."]}, "run_times": {"this_property": ["Our DFT code, r²SCAN+rVV10 single point with density of states (16 atoms, 4×4×4 k-mesh, 8×8×8 k-mesh for the density of states): 44 s on 16 vCPUs (AMD EPYC)."]}}